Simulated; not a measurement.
{"formula": "Tl2UPu2Se6", "space_group": "C2/m", "property": "effective masses", "method": {"name": "r²SCAN+rVV10 without spin–orbit coupling or phonons, as the bare bands' conductivity masses, averaged over each edge's carriers at 300 K", "program": "The DFT code and BoltzTraP2 26.3.1", "known_error": "We have no test on magnets or on f bands, whose masses depend strongly on the functional."}, "notes": ["A carrier's mass is the harmonic mean over directions.", "The distance to the next band is the least at one k-point, among the states within 0.1 eV of the edge.", "A density-of-states mass is that of one band with both spins which would hold as many carriers.", "The moments are held in their order, which a real crystal may have lost at 300 K. Another order, even of nearly the same energy, can halve or double a heavy mass.", "In reality an actinide's 5f bands are much changed by spin–orbit coupling and by correlation, which are left out, so the figures for any edge that is made of them are only a rough guide.", "Coordinates of k are in the reciprocal axes of the conventional cell.", "The remaining notes are on the crystal's structure and ground state.", "A partly filled 5f shell has several states in r²SCAN, and a calculation can end in one that is up to 0.1 eV per atom above the lowest, with another gap and another ranking of the magnetic orders.", "The ground state's moments on uranium and plutonium are the spins alone, without the orbital moments that spin–orbit coupling brings. The real moments on uranium and plutonium, and their order, may be quite different, or they may vanish.", "r²SCAN+rVV10 can choose the wrong magnetic order, or give one to a crystal that really has none."], "caution": "Some of these results are doubtful; see the notes after them.", "values": {"electron_mass_mₑ": 2.5, "electron_masses_by_direction_mₑ": {"along b": 1.4, "at 4° from a": 2.6, "at 4° from the normal to the ab plane": 9.7}, "electron_density_of_states_mass_mₑ": 1.5, "effective_density_of_conduction_states_at_300_K_per_cm3": 4.7e+19, "conduction_bottom_at": "zone-boundary point k = (0, 1, 0.5)", "distance_to_the_next_conduction_band_of_its_spin_eV": 0.08, "distance_to_the_conduction_bottom_of_the_other_spin_eV": 1.04, "hole_mass_mₑ": 1.4, "hole_masses_by_direction_mₑ": {"along b": 0.82, "at 2° from a": 1.1, "at 2° from the normal to the ab plane": 10}, "hole_density_of_states_mass_mₑ": 1.6, "effective_density_of_valence_states_at_300_K_per_cm3": 5.2e+19, "valence_top_at": "near k = (0.33, 1, −0.05)", "distance_to_the_next_valence_band_of_its_spin_eV": 0.24, "distance_to_the_valence_top_of_the_other_spin_eV": 0.91}, "structure": {"cell": {"a": 7.317, "b": 12.669, "c": 7.983, "beta": 108.17}, "sites": [["Tl", "4g", 0, 0.1685, 0], ["U", "2c", 0, 0, 0.5], ["Pu", "4h", 0, 0.3325, 0.5], ["Se", "4i", 0.2536, 0, 0.2951], ["Se", "8j", 0.2324, 0.1639, 0.706]], "relaxed_in": "r²SCAN+rVV10", "starting_structure": "a calculated one from the Alexandria database"}, "ground_state": {"method": "r²SCAN+rVV10", "program": "dft", "energy_above_hull_meV_per_atom": 30, "magnetic_order": "ferromagnetic", "kind_of_order_is_decided_in_this_method": false}, "notes_on_the_results": {"notes": ["HSE06 puts the conduction bottom at zone-boundary point k = (0, 0, 0.5), so the electrons' masses may differ from these.", "HSE06 puts the valence top at zone-boundary point k = (0, 0, 0.5), so the holes' masses may differ from these.", "The gap of these bands, 0.28 eV, is well under HSE06's, 1.90, so their edges may be other states than the real ones, or have other shapes.", "The remaining notes are on the crystal's structure and ground state.", "The magnetic order is undecided, since the runs disagree on how the lowest states rank.", "The magnetic order is in doubt, since the runs that ranked the orders may have filled the orbitals differently.", "r²SCAN puts the filled 5f levels of uranium and plutonium too high and the empty ones too low, so the real gap may be much wider than r²SCAN's. The ground state leaves out spin–orbit coupling, which may narrow or close its gap."]}, "run_times": {"this_property": ["r²SCAN+rVV10 single point with band energies, 10 runs (11 atoms, 108 k-points, spin-polarised): from 4.1 min to 16 min (both of those: bands at 53 k-points) on 16 vCPUs (Intel Xeon), summing to 82 min.", "BoltzTraP2, band interpolation and Boltzmann transport (11 atoms, 9 bands, 563 irreducible k-points): 5 s on 4 vCPUs (AMD EPYC).", "Together these used 22 vCPU-hours."]}}